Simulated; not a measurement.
{"material": "amorphous SiO₂/largely crystalline HfO₂ with an oxide layer of 50% Gd and 50% Ti", "family": "dipole layers between amorphous silica and largely crystalline hafnia", "design": {"dopant": "Gd", "codopant": "Ti", "share": 50}, "added_cations_1e14_per_cm2": {"Gd": 3.63, "Ti": 3.63}, "method": "Learned potentials made this structure. NEP89 quenched the two films, and PET-MAD relaxed them, and then, with every mass set to 25 u, melted the middle of the stack at 5000 K, held it at 3200 K for 4.5 ps, cooled it to 1400 K in 9 ps and then to 100 K, and relaxed it. r²SCAN in VASP at 420 eV (PAW, Γ point, dipole correction) then relaxed it for up to 12 steps, towards 0.12 eV/Å. Atoms tagged 0 stayed where the potentials put them, and those tagged 2 moved as one body. A threshold shift is the vacuum step of a blank, which is the same stack with a layer of HfO₂, less this stack's. The learned potential is poor for open 4f shells, so it melted Y in place of Gd, and only the DFT relaxation tells the two apart. There Gd is trivalent, with its 4f electrons held in the core, so their levels are left out of the gap. Our DFT code has no PAW file of Eu, Gd or Yb with 4f in the core, so VASP calculated these cells. The undoped ones are our DFT code's.", "check_against_measurements": "This method missed its check: for six elements, differences between mean shifts were 0.32 V off, where 0.25 was allowed and predicting no change gives 0.44. That supports a large change's direction, and not its size. The other quantities are unchecked. Measured with Gd alone, in other stacks: about −0.35 V from a cap of unknown dose, though +0.11 V without the gate's silicon overlayer (Caraveo-Frescas et al., Applied Physics Letters, 2012). Measured with Ti alone, in other stacks: about +0.25 V for 1 nm of its oxide (Maeng et al., Applied Physics Letters 96, 082905, 2010).", "limits": "There is no silicon channel, gate metal or fixed charge, and the layer was put at the interface by hand. The potentials have no explicit long-range electrostatics. PET-MAD's energies favour large dipoles more than r²SCAN's do, so it probably exaggerates differences between layers. The slab's free faces can set its gap. The melt's height is fixed by an assumed volume for each oxide, which the added thickness mostly repeats.", "note": "This is one small glass. Its step scatters from glass to glass by 0.6 to 1.2 V, depending on the layer, so only the mean of many is a prediction. A state's shares are of its weight inside VASP's PAW spheres, and another division would give other shares.", "zero_of_the_shifts": "The blank only adds HfO₂ to HfO₂, which should shift nothing, yet its vacuum step lies 0.26 ± 0.05 V from that of the stack with no layer, for an unknown cause. So the zero of these shifts is unsure by about that much, and those from the blank were mostly more negative than the measured ones.", "threshold_shift_of_all_cells_V": {"mean": -0.309, "standard_error": 0.072, "cells": 126, "mean_from_the_stack_with_no_layer": -0.04}, "r2SCAN": {"vacuum_step_hafnia_less_silica_eV": -1.217, "slab_gap_eV": 3.501, "highest_filled_state_shares": {"O": 0.91, "Si": 0.0, "Hf": 0.06, "Ti": 0.0, "Gd": 0.02}, "lowest_empty_state_shares": {"O": 0.07, "Si": 0.0, "Hf": 0.03, "Ti": 0.88, "Gd": 0.01}, "threshold_shift_V": -0.078, "largest_force_left_eV_per_angstrom": 0.119, "dopants": {"Gd": {"effective_coordination_number": 5.46, "oxygen_bond_angstrom": 2.295, "share_of_its_oxygens_on_Si": 0.24, "share_of_its_oxygens_on_Hf": 0.81}, "Ti": {"effective_coordination_number": 4.19, "oxygen_bond_angstrom": 1.861, "share_of_its_oxygens_on_Si": 0.31, "share_of_its_oxygens_on_Hf": 0.56}}, "Si_O_Si_bridges": 43, "oxygens_on_one_Si": 10, "O_O_bonds": 0}, "structure_from_the_learned_potentials": {"cell_angstrom": [10.5, 10.5, 29.0], "elements": "O O Si O O O O Si O O O Si O O O Si O Si Si O O O O O O O Si O Si Si O O O Si O O Si O Si O Si O O O O Si O O Si O Si O O O O Si O O Si O O Si Si O O Si Si O Si Si O O O O Hf O O O O O O O O O Hf Hf O Hf Hf O O Hf O Hf O O O Hf O Hf Hf O O O O O O Hf Hf O O O Hf Hf O O Hf O Hf O O Hf O O O Hf O O O O Hf Hf O Hf O O O Hf O O O O Hf Hf O O O O Ti O O Gd O O Ti O O O Gd O Ti O Gd Ti O Gd", "tags": "1000100110000110010010110010011010101111100110011111001110000100111100112212111222122212111221121121212122212211121212112222122111122211211121211111111111111111111111", "positions_angstrom": [[6.371, 9.201, 9.869], [10.329, 9.98, 5.455], [3.38, 1.358, 6.158], [6.757, 5.049, 8.352], [0.985, 9.458, 9.876], [6.169, 8.656, 5.654], [4.841, 9.188, 7.837], [2.368, 9.389, 10.748], [2.246, 2.709, 12.766], [3.032, 5.545, 5.23], [8.821, 7.913, 5.531], [7.364, 7.682, 6.198], [7.902, 3.769, 6.383], [7.756, 7.107, 10.303], [2.958, 2.106, 10.21], [0.332, 0.782, 6.273], [10.494, 8.426, 7.563], [4.16, 2.122, 9.118], [10.331, 9.633, 8.652], [9.469, 2.91, 8.379], [9.361, 5.143, 10.34], [4.723, 3.605, 8.979], [2.691, 7.832, 11.243], [5.386, 1.048, 9.344], [10.488, 4.592, 6.675], [1.016, 7.548, 5.264], [9.98, 3.778, 9.705], [3.54, 8.05, 5.892], [9.413, 3.357, 6.818], [3.78, 6.613, 11.61], [9.612, 2.846, 13.41], [0.295, 0.471, 7.876], [9.802, 2.59, 10.834], [10.304, 8.426, 5.933], [4.697, 7.305, 12.791], [1.853, 0.997, 5.837], [4.55, 8.252, 14.131], [4.745, 5.97, 10.366], [3.109, 1.678, 11.766], [3.196, 7.806, 14.924], [9.059, 1.978, 12.163], [9.912, 2.078, 5.951], [6.963, 6.157, 5.894], [6.412, 3.899, 10.772], [0.902, 4.422, 9.14], [3.625, 4.202, 5.996], [1.872, 6.428, 7.395], [2.415, 0.162, 11.88], [7.638, 8.368, 9.313], [3.694, 9.735, 9.937], [5.665, 4.758, 9.618], [9.642, 0.472, 12.61], [3.558, 1.579, 7.765], [3.666, 2.724, 5.306], [0.907, 4.755, 14.053], [5.102, 9.945, 9.232], [5.674, 8.106, 15.354], [4.324, 0.111, 5.691], [2.386, 6.914, 5.911], [5.187, 4.408, 6.363], [7.48, 7.823, 7.797], [8.793, 6.347, 11.318], [4.714, 9.126, 6.236], [2.556, 3.998, 7.219], [8.279, 5.634, 12.647], [6.06, 2.891, 12.005], [2.305, 4.346, 13.349], [4.581, 9.863, 13.9], [6.7, 4.818, 6.74], [1.29, 4.928, 7.631], [4.736, 1.894, 11.981], [8.881, 9.454, 9.343], [6.444, 5.627, 23.706], [1.194, 8.381, 21.946], [1.29, 2.905, 19.696], [1.185, 5.653, 21.754], [8.943, 4.18, 16.939], [5.44, 5.434, 15.842], [3.332, 4.323, 14.621], [4.697, 8.383, 21.934], [4.696, 0.408, 21.749], [6.444, 0.377, 23.702], [4.685, 8.291, 18.326], [2.941, 5.628, 23.7], [9.946, 9.501, 22.243], [8.192, 1.664, 23.338], [1.548, 9.016, 17.627], [8.192, 6.913, 23.336], [1.332, 8.333, 19.484], [8.491, 1.776, 18.433], [9.494, 1.366, 15.692], [4.694, 1.666, 23.332], [4.692, 3.132, 21.943], [4.542, 10.254, 18.986], [6.234, 3.201, 17.51], [9.943, 8.066, 23.77], [6.371, 3.351, 20.145], [7.569, 1.756, 20.082], [6.441, 8.068, 23.758], [4.669, 3.473, 18.875], [4.693, 6.918, 23.327], [4.824, 2.012, 15.173], [6.441, 2.818, 23.767], [4.141, 10.388, 16.897], [1.189, 3.129, 21.943], [9.94, 5.624, 23.706], [8.199, 8.378, 21.945], [8.393, 7.935, 19.31], [9.939, 4.248, 22.236], [9.94, 2.816, 23.763], [6.336, 0.315, 19.654], [9.986, 3.854, 20.115], [7.026, 5.08, 17.072], [2.94, 4.249, 22.236], [9.92, 9.102, 20.122], [2.947, 8.068, 23.757], [4.797, 7.023, 19.92], [9.947, 0.376, 23.715], [0.436, 1.51, 14.444], [3.816, 1.655, 18.717], [2.941, 2.817, 23.763], [2.946, 9.5, 22.232], [8.199, 0.402, 21.758], [4.694, 5.653, 21.75], [9.683, 8.519, 14.701], [1.192, 1.664, 23.335], [2.948, 0.376, 23.7], [7.99, 5.968, 18.67], [6.911, 0.287, 15.95], [8.119, 8.647, 17.526], [7.872, 2.035, 16.564], [6.443, 4.249, 22.237], [8.19, 3.125, 21.943], [1.19, 6.915, 23.334], [7.547, 8.965, 13.479], [3.551, 4.145, 17.224], [8.191, 5.652, 21.754], [9.85, 5.056, 18.525], [1.04, 4.027, 18.017], [2.969, 9.606, 20.089], [1.189, 0.406, 21.754], [1.356, 10.384, 15.105], [6.45, 9.501, 22.232], [7.709, 8.377, 15.588], [5.68, 3.922, 13.193], [9.674, 7.665, 11.859], [1.51, 2.524, 15.77], [5.277, 5.593, 18.598], [2.052, 4.318, 16.317], [3.024, 3.888, 20.114], [2.898, 5.343, 12.186], [9.053, 4.793, 14.389], [6.552, 8.044, 20.175], [2.8, 6.976, 19.674], [9.176, 9.058, 12.986], [7.24, 3.6, 15.252], [10.378, 6.926, 18.898], [1.793, 6.139, 16.456], [2.047, 0.742, 17.116], [7.426, 2.006, 12.15], [5.264, 3.796, 14.926], [1.002, 1.248, 18.865], [1.174, 8.232, 15.64], [5.147, 0.27, 15.424], [8.01, 6.42, 15.729], [3.992, 6.756, 16.834]]}, "structure_after_r2SCAN": {"cell_angstrom": [10.5, 10.5, 29.0], "elements": "O O Si O O O O Si O O O Si O O O Si O Si Si O O O O O O O Si O Si Si O O O Si O O Si O Si O Si O O O O Si O O Si O Si O O O O Si O O Si O O Si Si O O Si Si O Si Si O O O O Hf O O O O O O O O O Hf Hf O Hf Hf O O Hf O Hf O O O Hf O Hf Hf O O O O O O Hf Hf O O O Hf Hf O O Hf O Hf O O Hf O O O Hf O O O O Hf Hf O Hf O O O Hf O O O O Hf Hf O O O O Ti O O Gd O O Ti O O O Gd O Ti O Gd Ti O Gd", "tags": "1000100110000110010010110010011010101111100110011111001110000100111100112212111222122212111221121121212122212211121212112222122111122211211121211111111111111111111111", "positions_angstrom": [[6.39, 9.152, 9.878], [10.329, 9.98, 5.455], [3.38, 1.358, 6.158], [6.757, 5.049, 8.352], [1.04, 9.418, 9.854], [6.169, 8.656, 5.654], [4.841, 9.188, 7.837], [2.432, 9.319, 10.725], [2.5, 2.577, 12.75], [3.032, 5.545, 5.23], [8.821, 7.913, 5.531], [7.364, 7.682, 6.198], [7.902, 3.769, 6.383], [7.835, 7.082, 10.3], [3.082, 2.021, 10.226], [0.332, 0.782, 6.273], [10.494, 8.426, 7.563], [4.231, 2.098, 9.088], [10.331, 9.633, 8.652], [9.469, 2.91, 8.379], [9.356, 5.046, 10.273], [4.723, 3.605, 8.979], [2.82, 7.764, 11.206], [5.47, 1.028, 9.26], [10.488, 4.592, 6.675], [1.016, 7.548, 5.264], [10.056, 3.716, 9.681], [3.54, 8.05, 5.892], [9.413, 3.357, 6.818], [3.94, 6.547, 11.53], [9.944, 2.638, 13.299], [0.295, 0.471, 7.876], [10.017, 2.494, 10.757], [10.304, 8.426, 5.933], [4.957, 7.188, 12.633], [1.853, 0.997, 5.837], [4.903, 8.054, 14.017], [4.864, 5.941, 10.278], [3.316, 1.53, 11.741], [3.582, 7.551, 14.829], [9.306, 1.818, 12.064], [9.912, 2.078, 5.951], [6.963, 6.157, 5.894], [6.499, 3.77, 10.698], [0.952, 4.403, 9.133], [3.625, 4.202, 5.996], [1.872, 6.428, 7.395], [2.507, 0.069, 11.902], [7.666, 8.34, 9.32], [3.751, 9.754, 9.948], [5.732, 4.696, 9.605], [9.894, 0.301, 12.422], [3.558, 1.579, 7.765], [3.666, 2.724, 5.306], [1.213, 4.616, 13.965], [5.152, 9.927, 9.224], [6.082, 7.912, 15.166], [4.324, 0.111, 5.691], [2.386, 6.914, 5.911], [5.187, 4.408, 6.363], [7.48, 7.823, 7.797], [8.898, 6.277, 11.253], [4.714, 9.126, 6.236], [2.556, 3.998, 7.219], [8.444, 5.593, 12.616], [6.269, 2.716, 11.922], [2.616, 4.215, 13.284], [4.881, 9.665, 13.773], [6.7, 4.818, 6.74], [1.29, 4.928, 7.631], [4.952, 1.693, 11.912], [8.892, 9.452, 9.351], [7.011, 5.126, 23.449], [1.761, 7.88, 21.689], [1.819, 2.535, 19.472], [1.753, 5.152, 21.497], [9.348, 3.923, 16.759], [5.852, 5.215, 15.76], [3.682, 4.156, 14.522], [5.265, 7.882, 21.677], [5.264, -0.093, 21.492], [7.012, -0.124, 23.445], [5.312, 7.978, 18.144], [3.509, 5.127, 23.443], [10.514, 9.0, 21.986], [8.76, 1.163, 23.082], [2.064, 8.644, 17.402], [8.76, 6.412, 23.079], [1.878, 7.916, 19.227], [8.989, 1.539, 18.167], [9.924, 1.15, 15.476], [5.261, 1.164, 23.076], [5.26, 2.63, 21.686], [5.089, 9.923, 18.802], [6.668, 2.942, 17.266], [10.511, 7.564, 23.514], [6.94, 2.958, 19.899], [8.158, 1.383, 19.842], [7.009, 7.567, 23.501], [5.199, 3.118, 18.684], [5.261, 6.417, 23.07], [5.176, 1.746, 15.121], [7.009, 2.317, 23.51], [4.649, 10.029, 16.746], [1.757, 2.628, 21.686], [10.508, 5.123, 23.449], [8.767, 7.877, 21.689], [8.945, 7.615, 19.113], [10.506, 3.746, 21.979], [10.508, 2.315, 23.507], [6.888, 0.038, 19.324], [10.493, 3.425, 19.897], [7.456, 4.865, 16.955], [3.508, 3.748, 21.979], [10.504, 8.725, 19.884], [3.514, 7.566, 23.5], [5.362, 6.71, 19.711], [10.514, -0.126, 23.458], [0.86, 1.283, 14.225], [4.35, 1.309, 18.53], [3.509, 2.316, 23.506], [3.514, 8.999, 21.975], [8.767, -0.099, 21.501], [5.262, 5.152, 21.494], [9.98, 8.3, 14.523], [1.759, 1.163, 23.078], [3.516, -0.125, 23.443], [8.502, 5.686, 18.527], [7.386, 0.009, 15.765], [8.656, 8.375, 17.365], [8.314, 1.796, 16.331], [7.011, 3.748, 21.98], [8.758, 2.623, 21.686], [1.758, 6.414, 23.078], [7.835, 8.833, 13.347], [4.019, 3.865, 17.091], [8.758, 5.151, 21.497], [10.304, 4.683, 18.354], [1.484, 3.666, 17.844], [3.536, 9.121, 19.868], [1.757, -0.095, 21.497], [1.679, 10.108, 14.874], [7.018, 8.999, 21.975], [8.093, 8.179, 15.449], [5.93, 3.7, 13.147], [9.912, 7.524, 11.678], [1.947, 2.246, 15.564], [5.852, 5.241, 18.467], [2.474, 4.012, 16.191], [3.547, 3.498, 19.892], [3.128, 5.241, 12.12], [9.392, 4.628, 14.25], [7.092, 7.806, 19.978], [3.396, 6.568, 19.208], [9.463, 8.919, 12.828], [7.626, 3.353, 15.061], [10.911, 6.533, 18.71], [2.126, 5.816, 16.323], [2.551, 0.403, 16.858], [7.669, 1.872, 12.026], [5.639, 3.554, 14.915], [1.538, 0.878, 18.657], [1.504, 7.895, 15.422], [5.599, 0.007, 15.268], [8.363, 6.22, 15.644], [4.316, 6.477, 16.773]]}, "run_times": ["melt and quench of 2 cells with the learned potential PET-MAD, 64 runs (166 atoms): 3,699 to 5,642 s each on 4 vCPUs (AMD EPYC).", "r²SCAN relaxation in VASP, 128 runs (166 atoms): 1,316 to 18,866 s each on 16 vCPUs (AMD EPYC, Intel Xeon).", "HSE06 single point in VASP, 4 runs (166 atoms): 1,279 to 2,992 s each on 16 vCPUs (AMD EPYC, Intel Xeon)."]}